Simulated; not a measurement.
{"formula": "BeGeP2", "space_group": "I-42d", "property": "point defect", "of": {"defect": "Al on Be's site"}, "method": {"name": "HSE06 supercell at one k-point, with the atoms held where r²SCAN left them after a search in PBEsol, and corrected for its size", "program": "VASP 6.6.1, with our DFT code for the band gap and the permittivities, and pydefect 0.10.1 for the correction", "known_error": "Twenty donors' levels were 0.13 eV from measured ones on average, but the eight deeper than 0.1 eV were 0.3 off and the worst 1.2."}, "notes": ["Charges from +1 to −1 were calculated, in a supercell of 48 atoms whose images lie 9.7 Å apart. There, at one mean-value k-point, away from Γ, VASP relaxed seven defect structures with PBEsol, and then, with r²SCAN, the best at each charge that the defect held. A relaxation stops, often at its first step in the second functional, once it is predicted to gain under 4 meV more in the first or 8 meV in the second, and that gain is counted. One that runs out of steps may have up to 50 meV left. The size correction (after Kumagai and Oba) uses a static permittivity of 10.6 to 10.9 by axis.", "Only the nearest neighbours are listed, so longer bonds may be left out.", "A shallow level's depth isn't the hybrid's own, since the model takes its mass and permittivity from the study in r²SCAN.", "The remaining notes are on the crystal's structure and ground state.", "The gap in r²SCAN is typically 20 to 30% too narrow, by our tests."], "caution": "Some of these results are doubtful; see the notes after them.", "structure": {"cell": {"a": 5.185, "c": 10.399}, "sites": [["Be", "4a", 0, 0, 0], ["Ge", "4b", 0, 0, 0.5], ["P", "8d", 0.2245, 0.25, 0.125]], "relaxed_in": "r²SCAN", "starting_structure": "a calculated one from the Materials Project"}, "values": {"host_band_gap_eV": 1.62, "stable_charges": [1, 0], "further_charges_may_be_stable": true, "transition_levels": [{"charges": "+1/0", "above_valence_band_eV": 1.57, "below_conduction_band_eV": 0.05, "kind": "shallow donor"}]}, "ground_state": {"method": "r²SCAN", "program": "our DFT code", "energy_above_hull_meV_per_atom": 0, "magnetic_order": "none"}, "notes_on_the_results": {"notes": ["VASP then ran HSE06 on two of the defect's structures and on the perfect cell, with the atoms held. Those are the states that were stable in r²SCAN or might become so, and the hybrid hasn't tested any other charge. The valence-band top is the perfect cell's highest level, moved by r²SCAN's step from its k-point to the true top, and the gap of 1.6 eV is HSE06's by our DFT code.", "As the Fermi level rises through the gap, the defect's charge goes from +1 to 0. (+1/0) is shallow: no deeper state of its electron was found, and a hydrogen-like model with a calculated band mass of 0.4 free-electron masses binds it by roughly 0.047 eV. No negative state was found to be stable in the gap.", "Counting from the valence-band top, the study from r²SCAN's energies, in the same gap, has (+1/0) shallow, about 0.047 eV from the conduction-band bottom by a hydrogen-like model.", "At a charge of +1, it has 4 P at 2.32 Å, where Be had 4 P at 2.17 Å.", "In HSE06 some of the charge is in a band at a charge of 0, so that state is left out.", "At a charge of −1 the extra electrons spread widely from each of the search's usual starting structures that settled in PBEsol, whose conduction band lies too low. So three distorted starting structures were relaxed again at a k-point where that band lies 0.48 eV higher. None gave a settled structure with those electrons localised in the gap. A DX centre isn't ruled out.", "These further numbers aren't settled. A state at a charge of 0 isn't counted, since some of the charge is in a band. If it is counted, then by HSE06's own states, at +1 and 0, (+1/0) lies 0.14 eV below the conduction-band bottom. The energy of so spread an electron depends on the cell. At its one k-point, the perfect crystal's lowest empty level lies 0.27 eV above the conduction-band bottom, and the electron gains up to 0.16 eV by exchange with itself."]}, "run_times": {"this_property": ["Our DFT code, r²SCAN single point (8 atoms, 75 k-points): 6 s on 4 vCPUs (AMD EPYC).", "Our DFT code, HSE06 single point with band energies (8 atoms, 147 k-points, bands at 1 k-point): 7.2 min on 16 vCPUs (AMD EPYC).", "Our DFT code, r²SCAN single point with band energies (8 atoms, 147 k-points, bands at 4 k-points): 7 s on 4 vCPUs (AMD EPYC).", "Our DFT code, r²SCAN DFPT Γ-point phonons, permittivity and Born charges with their ground state (8 atoms, 147 k-points, further k-points of its own for the field's response): 70 s on 4 vCPUs (Intel Xeon Platinum 8488C).", "pydefect, finite-size charge corrections, 7 runs: 2 to 3 s each on 4 vCPUs (AMD EPYC), summing to 18 s.", "Its runs, timed or not, include those on the perfect crystal, and the semilocal search for the defect's structures."]}}